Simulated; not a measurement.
{"formula": "(NH4)2HAsO4", "space_group": "P2_1/c", "property": "electric field gradients and quadrupole couplings", "method": {"name": "r²SCAN+rVV10", "program": "dft", "known_error": "In our tests on 74 crystals, 83 quadrupole couplings of various elements lay typically 10% from the measured ones, and within 25% four times in five, though small ones can be far off."}, "notes": ["The gradients are for atoms at rest. Vzz is the tensor's principal value of largest size. A coupling is the size of eQVzz/h, for the isotope's tabulated quadrupole moment Q (Stone, IAEA, INDC(NDS)-0833, 2021). A site's number counts its element's sites in the structure's order.", "Our tests had no ²H, and no ¹⁴N in a molecule. Where water or a CH₃, NH₃ or NH₄ group turns, a measured coupling is an average, and can be far smaller.", "The remaining notes are on the crystal's structure and ground state.", "In a crystal of molecules, the gap in r²SCAN+rVV10 was typically 35 to 45% narrower than by G₀W₀ in our tests."], "caution": "Some of these results are doubtful; see the notes after them.", "values": {"sites": {"N1": {"Vzz_1e21_V_per_m2": 0.61, "asymmetry": 0.87, "isotope": "14N", "quadrupole_coupling_size_MHz": 0.301, "highest_NQR_line_MHz": 0.292}, "N2": {"Vzz_1e21_V_per_m2": 0.44, "asymmetry": 0.76, "isotope": "14N", "quadrupole_coupling_size_MHz": 0.217, "highest_NQR_line_MHz": 0.204}, "H1": {"Vzz_1e21_V_per_m2": 2.67, "asymmetry": 0.03, "isotope": "2H", "quadrupole_coupling_size_MHz": 0.184, "highest_NQR_line_MHz": 0.139}, "H2": {"Vzz_1e21_V_per_m2": 2.45, "asymmetry": 0.03, "isotope": "2H", "quadrupole_coupling_size_MHz": 0.17, "highest_NQR_line_MHz": 0.128}, "H3": {"Vzz_1e21_V_per_m2": 2.72, "asymmetry": 0.01, "isotope": "2H", "quadrupole_coupling_size_MHz": 0.188, "highest_NQR_line_MHz": 0.141}, "H4": {"Vzz_1e21_V_per_m2": 2.35, "asymmetry": 0.03, "isotope": "2H", "quadrupole_coupling_size_MHz": 0.162, "highest_NQR_line_MHz": 0.123}, "H5": {"Vzz_1e21_V_per_m2": 2.46, "asymmetry": 0.14, "isotope": "2H", "quadrupole_coupling_size_MHz": 0.17, "highest_NQR_line_MHz": 0.133}, "H6": {"Vzz_1e21_V_per_m2": 2.38, "asymmetry": 0.01, "isotope": "2H", "quadrupole_coupling_size_MHz": 0.164, "highest_NQR_line_MHz": 0.124}, "H7": {"Vzz_1e21_V_per_m2": 2.69, "asymmetry": 0.02, "isotope": "2H", "quadrupole_coupling_size_MHz": 0.186, "highest_NQR_line_MHz": 0.14}, "H8": {"Vzz_1e21_V_per_m2": 2.56, "asymmetry": 0.0, "isotope": "2H", "quadrupole_coupling_size_MHz": 0.177, "highest_NQR_line_MHz": 0.133}, "H9": {"Vzz_1e21_V_per_m2": 2.4, "asymmetry": 0.01, "isotope": "2H", "quadrupole_coupling_size_MHz": 0.166, "highest_NQR_line_MHz": 0.125}, "As": {"Vzz_1e21_V_per_m2": 7.24, "asymmetry": 0.23, "Vzz_axis": "towards a neighbouring O", "isotope": "75As", "quadrupole_coupling_size_MHz": 54.4, "highest_NQR_line_MHz": 27.5}, "O1": {"Vzz_1e21_V_per_m2": 12.8, "asymmetry": 0.04, "isotope": "17O", "quadrupole_coupling_size_MHz": 7.93, "highest_NQR_line_MHz": 2.38}, "O2": {"Vzz_1e21_V_per_m2": 12.7, "asymmetry": 0.05, "isotope": "17O", "quadrupole_coupling_size_MHz": 7.86, "highest_NQR_line_MHz": 2.36}, "O3": {"Vzz_1e21_V_per_m2": 12.0, "asymmetry": 0.95, "isotope": "17O", "quadrupole_coupling_size_MHz": 7.42, "highest_NQR_line_MHz": 1.98}, "O4": {"Vzz_1e21_V_per_m2": 12.2, "asymmetry": 0.17, "isotope": "17O", "quadrupole_coupling_size_MHz": 7.54, "highest_NQR_line_MHz": 2.25}}}, "structure": {"cell": {"a": 10.895, "b": 6.826, "c": 7.955, "beta": 109.17}, "sites": [["N", "4e", 0.0499, 0.1148, 0.2074], ["N", "4e", 0.3772, 0.1159, 0.1547], ["H", "4e", 0.0014, 0.1201, 0.2995], ["H", "4e", 0.0166, 0.6632, 0.4119], ["H", "4e", 0.0841, -0.0237, 0.1949], ["H", "4e", 0.1259, 0.2162, 0.2445], ["H", "4e", 0.3277, 0.6197, 0.9425], ["H", "4e", 0.3238, 0.1094, 0.0194], ["H", "4e", 0.333, 0.2142, 0.2154], ["H", "4e", 0.3809, -0.0216, 0.2114], ["H", "4e", 0.4707, 0.1646, 0.1684], ["As", "4e", 0.2523, 0.6036, 0.1845], ["O", "4e", 0.1136, 0.7313, 0.108], ["O", "4e", 0.2375, 0.1008, 0.7929], ["O", "4e", 0.2976, 0.5141, 0.0088], ["O", "4e", 0.3742, 0.7544, 0.8121]], "relaxed_in": "r²SCAN+rVV10", "starting_structure": "a measured one from the Crystallography Open Database"}, "ground_state": {"method": "r²SCAN+rVV10", "program": "dft", "energy_above_hull_meV_per_atom": 8, "magnetic_order": "none"}, "notes_on_the_results": {"notes": ["By Löwdin's projections, As's p orbital along the axis of Vzz holds 0.67 electrons, and the two across it 0.67 each on average. These counts move charge from anions to cations, so they compare only between sites with like neighbours, and to about 0.03 electron. In our tests an imbalance of under 0.2 electron followed the gradient poorly.", "Where the asymmetry is near 1, Vzz's sign and axis say little."]}, "run_times": {"this_property": ["r²SCAN+rVV10 single point with electric field gradients (64 atoms, 72 k-points): 33 s on 16 vCPUs (Intel Xeon).", "r²SCAN+rVV10 single point (64 atoms, 72 k-points): 25 s on 16 vCPUs (AMD EPYC).", "Together these used 15 vCPU-minutes."]}}